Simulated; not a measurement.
{"formula": "BaGe2", "space_group": "I4_1/amd", "property": "orbital make-up of the electronic states", "method": {"name": "r²SCAN, with Löwdin's projections of the states", "program": "our DFT code", "known_error": "In our tests on 61 crystals, our DFT code and VASP agreed within 0.05 eV on a centre and 1 point on a share nine times in ten, but another choice of orbitals often changes a share by 10 to 60% of itself, and typically moves a centre by 0.1 eV, or by 0.3 for an early metal's d and 0.7 for a metal's p."}, "notes": ["Our DFT code projects the states on free atoms' orbitals, made orthogonal by Löwdin's method, and our own script averages over energy, so counts and shares are approximate.", "A shell's centre is the mean energy of the middle 80% of its filled states, over all its element's atoms, and its marks are the means around their 10% and 90% points. Its count includes its share of the bonds, so a formally empty shell has one too.", "Energies are from the Fermi level, and states are counted down to −17 eV. A shell may have gaps between its marks, so its centre is a mean and needn't be a level. Weight in a distant band can pull a mark far out, and the centre too.", "Densities of states are of both spins, and are converged to about 5%, except beside narrow peaks and in dips. Those at the Fermi level are averaged over about 0.1 eV, so beside a steep edge they take in its tail.", "The rest of the states lies in shells that aren't named, such as most elements' outer s, or in no orbital, as between the atoms. Most metals' empty p shells aren't projected on, so their neighbours' counts and shares take in part of that weight.", "The empty d shell of Ba is projected on for the shares, and not for the counts.", "The d shell of Ba is wide enough to take in part of the neighbours' states, so its weight at the Fermi level can be too high.", "These states are calculated without spin–orbit coupling, which would split Ba 5p.", "The remaining notes are on the crystal's structure and ground state.", "The measured crystal that matches it was made under high pressure, and may be only metastable at normal pressure.", "A real form can lie above another if it is made at high pressure or temperature. DFT can also misrank two forms, as r²SCAN puts rutile above anatase, and hcp Co above bcc."], "caution": "The crystal's structure or ground state is in some doubt; see the notes after the results.", "values": {"filled_shells": {"Ba 5p": {"electrons_per_atom": 6.0, "centre_eV": -13.43, "lower_mark_eV": -13.7, "upper_mark_eV": -12.6}, "Ge 4s": {"electrons_per_atom": 1.5, "centre_eV": -8.23, "lower_mark_eV": -10.6, "upper_mark_eV": -3.4}, "Ge 4p": {"electrons_per_atom": 3.1, "centre_eV": -2.54, "lower_mark_eV": -8.1, "upper_mark_eV": -0.6}}, "states_at_the_fermi_level_per_eV_per_atom": 0.37, "mean_states_per_eV_per_atom_in_ranges_from_the_fermi_level": {"−1.5 to 0 eV": 0.67, "−0.3 to 0 eV": 0.38, "0 to 0.3 eV": 0.32, "0 to 1.5 eV": 0.32}, "shares_at_the_fermi_level_percent": {"Ge 4p": 62, "Ba 5d": 26, "Ge 4s": 9, "the rest": 3}, "states_at_the_fermi_level_per_eV_per_atom_of_its_element": {"Ba 5d": 0.29, "Ge 4s": 0.049, "Ge 4p": 0.34}}, "structure": {"origin_choice": 2, "cell": {"a": 4.793, "c": 14.722}, "sites": [["Ba", "4a", 0, 0.75, 0.125], ["Ge", "8e", 0, 0.25, 0.292]], "relaxed_in": "r²SCAN", "starting_structure": "a measured one from the Crystallography Open Database"}, "ground_state": {"method": "r²SCAN", "program": "our DFT code", "energy_above_hull_meV_per_atom": 49, "magnetic_order": "none"}, "notes_on_the_results": {"notes": ["Within 1.5 eV of the Fermi level the density of states, per eV and atom and averaged over about 0.1 eV, is highest (1.22) at −1.20 eV. It stays above half of that from −1.43 to −0.68 eV. Within 1.5 eV of the Fermi level it is lowest (0.28) at +0.90 eV.", "The remaining notes are on the crystal's structure and ground state.", "The crystal lies 49 meV per atom above another structure of this formula, one from the Materials Project in space group Pnma."]}, "run_times": {"this_property": ["Our DFT code, r²SCAN single point with density of states, 2 runs (6 atoms, 8×8×8 k-mesh, 15×15×15 k-mesh for the density of states): 16 to 21 s each on 16 vCPUs (AMD EPYC).", "Of these, the runs added for the analysis of the shells (methods run: r²SCAN) used 5.6 vCPU-minutes.", "Of these, the runs added for the analysis of the Fermi level (methods run: r²SCAN) used 4.3 vCPU-minutes.", "A calculation may also rest on runs that weren't added for it."]}}